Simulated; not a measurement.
{"formula": "SrMnO(BO3)", "space_group": "Pnma", "property": "effective masses", "method": {"name": "r²SCAN+U without spin–orbit coupling or phonons, as the bare bands' conductivity masses, averaged over each edge's carriers at 300 K", "program": "The DFT code and BoltzTraP2 26.3.1"}, "notes": ["A carrier's mass is the harmonic mean over directions.", "The distance to the next band is the least at one k-point, among the states within 0.1 eV of the edge.", "A density-of-states mass is that of one band with both spins which would hold as many carriers.", "The moments are held in their order, which a real crystal may have lost at 300 K. Another order, even of nearly the same energy, can halve or double a heavy mass.", "These masses can depend strongly on the U, and with the same U two codes differed by a quarter in one of our tests. Real carriers in such a crystal may hop as small polarons, which are left out.", "Coordinates of k are in the reciprocal axes of the conventional cell.", "The remaining notes are on the crystal's structure and ground state.", "In our tests on oxides, the gap in r²SCAN with a U missed measured ones by 0.5 eV on average, and was about as often too wide as too narrow.", "r²SCAN+U can choose the wrong magnetic order, or give one to a crystal that really has none."], "caution": "Some of these results are doubtful; see the notes after them.", "values": {"electron_mass_mₑ": 5.3, "electron_masses_by_direction_mₑ": {"along c": 4.1, "along b": 5.7, "along a": 7.1}, "electron_density_of_states_mass_mₑ": 4.8, "effective_density_of_conduction_states_at_300_K_per_cm3": 2.6e+20, "conduction_bottom_at": "zone-boundary point k = (0, 0.5, 0.5)", "distance_to_the_next_conduction_band_of_its_spin_eV": 0.0, "distance_to_the_conduction_bottom_of_the_other_spin_eV": 1.1, "hole_mass_mₑ": 2.1, "hole_masses_by_direction_mₑ": {"along c": 1.5, "along b": 1.7, "along a": 4.7}, "hole_density_of_states_mass_mₑ": 1.4, "effective_density_of_valence_states_at_300_K_per_cm3": 4.2e+19, "valence_top_at": "Γ", "distance_to_the_next_valence_band_of_its_spin_eV": 0.32, "distance_to_the_valence_top_of_the_other_spin_eV": 1.32}, "structure": {"cell": {"a": 6.152, "b": 5.986, "c": 8.987}, "sites": [["Sr", "4c", 0.0143, 0.25, 0.3521], ["Mn", "4a", 0, 0, 0], ["B", "4c", 0.1936, 0.25, 0.7427], ["O", "4c", 0.1259, 0.25, 0.0889], ["O", "4c", 0.2323, 0.25, 0.5915], ["O", "8d", 0.1725, 0.0478, 0.8168]], "relaxed_in": "r²SCAN+U (U = 1.7 eV on Mn)", "starting_structure": "a calculated one from the Open Quantum Materials Database"}, "ground_state": {"method": "r²SCAN+U", "program": "dft", "energy_above_hull_meV_per_atom": 0, "magnetic_order": "ferromagnetic", "kind_of_order_is_decided_in_this_method": false}, "notes_on_the_results": {"notes": ["Two bands of one spin meet at the conduction bottom.", "The gap of these bands, 2.06 eV, is well under HSE06's, 3.55, but HSE06 can overstate the gaps of such compounds, so either may be the nearer.", "The remaining notes are on the crystal's structure and ground state.", "The magnetic order is undecided, since the lowest states are too close to rank with confidence.", "The gap depends on the order: in r²SCAN+U and on the same k-points, another state, with opposed spins and no net moment, has a gap that is 0.18 eV wider."], "on_the_method": {"known_error": "We have no test on magnets or on bands as narrow as its electrons', whose masses depend strongly on the functional and the U, and whose real carriers often hop as small polarons."}}, "run_times": {"this_property": ["r²SCAN+U single point with band energies, 6 runs (28 atoms, 120 k-points, spin-polarised): from 16 s (bands at 1 k-point) to 67 s (bands at 320 k-points) on 16 vCPUs (AMD EPYC), summing to 4.6 min.", "BoltzTraP2, band interpolation and Boltzmann transport (28 atoms, 8 bands, 439 irreducible k-points): 3 s on 4 vCPUs (AMD EPYC).", "Together these used 74 vCPU-minutes."]}}